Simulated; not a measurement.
{"formula": "MnSn3", "space_group": "Cmce", "property": "altermagnetism and spin splitting", "method": {"name": "r²SCAN", "program": "dft", "known_error": "Its classing of a given order agreed with a second analysis for all 137 antiferromagnets in our tests, so it is as sure as the calculated order and structure."}, "notes": ["The values leave out spin–orbit coupling.", "The remaining notes are on the crystal's structure and ground state.", "r²SCAN puts grey tin, the reference for Sn, about 0.1 eV per atom too far below white tin, the metal (against the real difference in Mehl et al., arXiv:2010.07168). So a metal's formation energy can be about 0.1 eV too high for each Sn atom, as our fit to measured intermetallics also finds, with a wide scatter. That changes its energy above the hull only where elemental Sn is a competing phase.", "r²SCAN can give a metal moments that are too large, or that the real one lacks, and can choose the wrong order."], "caution": "The crystal's structure or ground state is in some doubt; see the notes after the results.", "structure": {"cell": {"a": 18.506, "b": 6.426, "c": 6.488}, "sites": [["Mn", "8d", 0.082, 0, 0], ["Sn", "8f", 0, 0.1646, 0.3324], ["Sn", "16g", 0.1697, 0.256, 0.752]], "relaxed_in": "r²SCAN", "starting_structure": "a guess, made by putting other elements into another crystal's structure, and relaxing or resizing it with learned potentials"}, "values": {"is_altermagnet": false, "largest_spin_moment_within_a_sphere_μB": 3.65, "best_other_order_less_best_altermagnet_meV_per_magnetic_atom": -48}, "ground_state": {"method": "r²SCAN", "program": "dft", "energy_above_hull_meV_per_atom": 73, "magnetic_order": "antiferromagnetic"}, "notes_on_the_results": {"notes": ["In the calculated order, spins are opposed in all of the Mn–Mn pairs at 3.04 Å. The real crystal's pattern can be another.", "It isn't an altermagnet, since an inversion takes one spin's atoms to the other's, which makes the two spins' bands the same at every k-point. Of the orders that were searched, the best altermagnet lies 48 meV per Mn higher. That compares the best order of each sort on the structure and k-points of the search's rougher runs, and so leaves out what each gains by relaxing.", "The remaining notes are on the crystal's structure and ground state.", "Against the structure on which the magnetic orders were first compared, the lowest one's relaxation strains the crystal by up to 1.3% and shifts atoms by up to 0.08 Å."]}}